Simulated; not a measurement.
{"material": "amorphous SiO₂/largely crystalline HfO₂ with an oxide layer of 75% Be and 25% Ga", "family": "dipole layers between amorphous silica and largely crystalline hafnia", "design": {"dopant": "Ga", "codopant": "Be", "share": 75}, "added_cations_1e14_per_cm2": {"Be": 5.44, "Ga": 1.81}, "method": "Learned potentials made this structure. NEP89 quenched the two films, and PET-MAD relaxed them, and then, with every mass set to 25 u, melted the middle of the stack at 5000 K, held it at 3200 K for 4.5 ps, cooled it to 1400 K in 9 ps and then to 100 K, and relaxed it. r²SCAN at 500 eV (PAW, Γ point, dipole correction) then relaxed it for up to 12 steps, towards 0.12 eV/Å. Atoms tagged 0 stayed where the potentials put them, and those tagged 2 moved as one body. The undoped stacks' and crystalline oxides' values were calculated beforehand in the DFT code, with the same PAW files. A threshold shift is the vacuum step of a blank, which is the same stack with a layer of HfO₂, less this stack's.", "check_against_measurements": "This method missed its check: for six elements, differences between mean shifts were 0.32 V off, where 0.25 was allowed and predicting no change gives 0.44. That supports a large change's direction, and not its size. The other quantities are unchecked. No measured shift was compared for Be. No measured shift was compared for Ga.", "limits": "There is no silicon channel, gate metal or fixed charge, and the layer was put at the interface by hand. The potentials have no explicit long-range electrostatics. PET-MAD's energies favour large dipoles more than r²SCAN's do, so it probably exaggerates differences between layers. The slab's free faces can set its gap. The melt's height is fixed by an assumed volume for each oxide, which the added thickness mostly repeats.", "note": "This is one small glass. Its step scatters from glass to glass by 0.6 to 1.2 V, depending on the layer, so only the mean of many is a prediction. A state's shares are as the DFT code divides it among the atoms, and another division would give other shares.", "zero_of_the_shifts": "The blank only adds HfO₂ to HfO₂, which should shift nothing, yet its vacuum step lies 0.26 ± 0.05 V from that of the stack with no layer, for an unknown cause. So the zero of these shifts is unsure by about that much, and those from the blank were mostly more negative than the measured ones.", "threshold_shift_of_all_cells_V": {"mean": 0.144, "standard_error": 0.078, "cells": 127, "mean_from_the_stack_with_no_layer": 0.412}, "r2SCAN": {"vacuum_step_hafnia_less_silica_eV": -0.948, "slab_gap_eV": 4.388, "highest_filled_state_shares": {"O": 0.95, "Si": 0.0, "Hf": 0.05, "Be": 0.0, "Ga": 0.0}, "lowest_empty_state_shares": {"O": 0.42, "Si": 0.03, "Hf": 0.51, "Be": 0.01, "Ga": 0.03}, "threshold_shift_V": -0.602, "largest_force_left_eV_per_angstrom": 0.087, "dopants": {"Be": {"effective_coordination_number": 3.01, "oxygen_bond_angstrom": 1.554, "share_of_its_oxygens_on_Si": 0.71, "share_of_its_oxygens_on_Hf": 0.41}, "Ga": {"effective_coordination_number": 3.9, "oxygen_bond_angstrom": 1.884, "share_of_its_oxygens_on_Si": 0.62, "share_of_its_oxygens_on_Hf": 0.25}}, "Si_O_Si_bridges": 40, "oxygens_on_one_Si": 16, "O_O_bonds": 0}, "structure_from_the_learned_potentials": {"cell_angstrom": [10.5, 10.5, 28.0], "elements": "O O Si O O O O O O O Si O O O Si Si O O Si Si O O Si Si O O Si O Si Si O Si Si Si Si Si O Si Si O Si O Si O O O O O Si O O O O O O Si O O O O O O O Si O O Si O O O O O Hf O O Hf O O O O O Hf Hf Hf O Hf O O O O Hf O O O Hf O O Hf Hf O O O O O O O Hf O O O Hf Hf Hf O O O O O O O O Hf O O O Hf Hf Hf O Hf O Hf O O Hf O O O O Hf Hf Hf O O O O O Be O Be Ga Be Be O Ga O Be O O Be O", "tags": "01011101001011010000100101111100011100000000010100001111011111011111100021121221221111222221221111221121121221112112212122112112122221121122122111111111111111111", "positions_angstrom": [[8.918, 8.432, 8.424], [4.268, 3.886, 11.601], [9.775, 1.052, 7.191], [7.522, 9.934, 10.125], [9.728, 8.947, 10.957], [5.46, 0.636, 11.146], [4.837, 8.443, 8.022], [9.241, 6.694, 12.589], [6.283, 1.078, 8.638], [0.777, 1.049, 6.603], [6.603, 10.438, 15.364], [5.702, 6.305, 5.594], [0.687, 0.514, 11.155], [4.764, 6.304, 9.959], [7.134, 6.383, 6.466], [4.365, 9.961, 11.368], [3.78, 4.45, 5.339], [2.109, 9.531, 5.478], [1.842, 8.138, 6.32], [5.511, 2.351, 7.993], [8.08, 0.618, 15.277], [2.535, 3.349, 7.293], [4.111, 5.93, 5.99], [8.535, 3.443, 10.478], [6.579, 3.515, 7.77], [0.982, 8.995, 12.866], [0.31, 1.598, 10.062], [2.506, 4.182, 13.993], [10.422, 9.902, 12.082], [8.508, 8.658, 9.976], [4.159, 5.885, 7.614], [8.142, 3.76, 7.492], [2.794, 3.078, 8.862], [1.421, 4.978, 14.946], [3.767, 5.213, 10.676], [9.127, 4.009, 14.996], [8.94, 2.442, 6.891], [2.239, 0.499, 6.177], [9.228, 8.556, 6.834], [8.087, 7.658, 6.064], [5.133, 6.892, 8.457], [8.111, 5.044, 6.467], [3.501, 2.99, 6.028], [4.367, 2.756, 9.061], [4.866, 2.257, 6.518], [10.014, 2.838, 10.779], [2.849, 6.98, 5.671], [6.607, 6.327, 12.765], [3.508, 9.333, 8.352], [3.264, 0.193, 7.458], [6.653, 6.576, 8.008], [2.259, 8.384, 7.889], [7.756, 7.29, 10.497], [10.358, 5.022, 14.309], [3.293, 10.448, 12.518], [3.761, 4.582, 13.008], [0.204, 7.961, 6.376], [2.679, 4.542, 9.676], [7.519, 2.178, 10.645], [5.231, 0.733, 15.027], [5.125, 4.443, 13.936], [6.649, 9.009, 14.522], [8.663, 4.085, 9.003], [6.74, 0.827, 10.174], [3.587, 9.684, 9.938], [7.992, 4.67, 11.415], [7.962, 6.303, 11.756], [1.73, 2.076, 9.458], [7.703, 4.401, 14.362], [9.102, 10.183, 6.582], [2.8, 1.732, 5.246], [9.939, 0.973, 8.811], [10.39, 7.989, 22.328], [3.144, 7.867, 16.857], [8.248, 2.629, 18.214], [6.89, 2.741, 22.33], [9.16, 4.543, 16.555], [1.643, 4.034, 22.702], [3.39, 1.266, 20.94], [5.226, 7.929, 18.714], [10.388, 9.24, 20.744], [3.39, 2.74, 22.328], [4.909, 1.343, 17.593], [0.007, 8.785, 18.696], [9.428, 0.194, 13.064], [8.517, 6.567, 17.298], [8.64, 1.595, 22.754], [3.39, 6.517, 20.942], [6.891, 6.516, 20.942], [8.638, 9.284, 22.702], [8.64, 5.404, 21.229], [8.618, 10.438, 18.99], [10.391, 6.518, 20.938], [1.639, 1.593, 22.752], [1.693, 0.8, 17.1], [6.732, 5.532, 17.159], [5.164, 10.453, 19.126], [10.266, 3.954, 18.226], [3.39, 7.99, 22.329], [5.14, 1.594, 22.754], [1.791, 7.735, 18.974], [8.706, 7.01, 15.185], [10.389, 1.267, 20.941], [5.65, 3.206, 16.789], [7.367, 8.193, 16.816], [5.141, 6.844, 22.754], [5.247, 5.051, 15.973], [6.889, 9.239, 20.745], [10.389, 3.991, 20.748], [2.121, 0.926, 15.184], [6.827, 9.025, 18.632], [8.881, 0.967, 17.32], [6.891, 7.989, 22.329], [1.613, 4.877, 18.954], [10.49, 7.059, 17.366], [5.136, 4.034, 22.702], [8.636, 4.036, 22.704], [3.355, 8.779, 14.282], [6.89, 1.267, 20.942], [3.018, 2.288, 17.706], [8.642, 6.843, 22.754], [5.14, 0.153, 21.229], [8.614, 7.871, 18.917], [1.64, 10.311, 19.018], [3.39, 3.99, 20.744], [3.588, 3.927, 18.72], [6.76, 3.964, 18.601], [1.639, 0.154, 21.227], [5.137, 5.136, 19.19], [5.14, 5.404, 21.23], [5.139, 9.284, 22.702], [8.638, 0.155, 21.229], [6.89, 3.989, 20.746], [3.563, 10.364, 17.144], [3.519, 8.926, 18.616], [1.638, 9.284, 22.7], [0.144, 2.083, 17.687], [8.667, 5.118, 18.991], [3.39, 9.238, 20.745], [10.39, 2.74, 22.33], [1.9, 6.402, 17.371], [1.639, 5.404, 21.23], [1.639, 6.844, 22.754], [10.425, 10.066, 17.047], [6.62, 0.104, 17.056], [4.811, 6.835, 14.942], [5.206, 2.597, 19.131], [6.596, 4.886, 13.452], [1.983, 6.481, 15.177], [3.344, 7.576, 15.313], [3.561, 0.152, 14.464], [7.641, 8.071, 15.331], [2.409, 9.157, 13.076], [3.628, 5.166, 17.062], [5.407, 7.773, 13.464], [5.071, 8.615, 11.922], [9.513, 6.461, 14.015], [3.332, 5.948, 12.146], [9.575, 2.492, 14.831], [9.141, 1.126, 14.181], [1.173, 4.47, 16.478]]}, "structure_after_r2SCAN": {"cell_angstrom": [10.5, 10.5, 28.0], "elements": "O O Si O O O O O O O Si O O O Si Si O O Si Si O O Si Si O O Si O Si Si O Si Si Si Si Si O Si Si O Si O Si O O O O O Si O O O O O O Si O O O O O O O Si O O Si O O O O O Hf O O Hf O O O O O Hf Hf Hf O Hf O O O O Hf O O O Hf O O Hf Hf O O O O O O O Hf O O O Hf Hf Hf O O O O O O O O Hf O O O Hf Hf Hf O Hf O Hf O O Hf O O O O Hf Hf Hf O O O O O Be O Be Ga Be Be O Ga O Be O O Be O", "tags": "01011101001011010000100101111100011100000000010100001111011111011111100021121221221111222221221111221121121221112112212122112112122221121122122111111111111111111", "positions_angstrom": [[8.918, 8.432, 8.424], [4.385, 3.824, 11.442], [9.775, 1.052, 7.191], [7.59, 9.921, 10.138], [9.84, 8.834, 10.857], [5.504, 0.588, 11.134], [4.837, 8.443, 8.022], [9.413, 6.55, 12.42], [6.283, 1.078, 8.638], [0.777, 1.049, 6.603], [6.835, 10.236, 15.225], [5.702, 6.305, 5.594], [0.775, 0.428, 11.085], [4.777, 6.301, 9.947], [7.134, 6.383, 6.466], [4.448, 9.878, 11.337], [3.78, 4.45, 5.339], [2.109, 9.531, 5.478], [1.842, 8.138, 6.32], [5.511, 2.351, 7.993], [8.289, 0.459, 15.145], [2.535, 3.349, 7.293], [4.111, 5.93, 5.99], [8.564, 3.391, 10.458], [6.579, 3.515, 7.77], [1.129, 8.836, 12.735], [0.341, 1.552, 10.055], [2.686, 3.936, 13.842], [10.562, 9.756, 11.982], [8.544, 8.624, 9.97], [4.159, 5.885, 7.614], [8.142, 3.76, 7.492], [2.794, 3.078, 8.862], [1.596, 4.746, 14.774], [3.806, 5.18, 10.635], [9.303, 3.832, 14.793], [8.94, 2.442, 6.891], [2.239, 0.499, 6.177], [9.228, 8.556, 6.834], [8.087, 7.658, 6.064], [5.133, 6.892, 8.457], [8.111, 5.044, 6.467], [3.501, 2.99, 6.028], [4.367, 2.756, 9.061], [4.866, 2.257, 6.518], [10.036, 2.784, 10.78], [2.849, 6.98, 5.671], [6.743, 6.254, 12.727], [3.508, 9.333, 8.352], [3.264, 0.193, 7.458], [6.653, 6.576, 8.008], [2.259, 8.384, 7.889], [7.785, 7.261, 10.47], [10.543, 4.848, 14.126], [3.401, 10.312, 12.514], [3.934, 4.424, 12.9], [0.204, 7.961, 6.376], [2.668, 4.548, 9.664], [7.548, 2.139, 10.624], [5.452, 0.531, 14.924], [5.327, 4.23, 13.752], [6.852, 8.814, 14.386], [8.663, 4.085, 9.003], [6.771, 0.794, 10.157], [3.608, 9.655, 9.936], [7.978, 4.595, 11.405], [8.053, 6.248, 11.691], [1.74, 2.068, 9.446], [7.862, 4.242, 14.216], [9.102, 10.183, 6.582], [2.8, 1.732, 5.246], [9.939, 0.973, 8.811], [10.634, 7.68, 22.145], [3.351, 7.583, 16.704], [8.523, 2.364, 18.056], [7.134, 2.432, 22.147], [9.355, 4.286, 16.369], [1.887, 3.725, 22.519], [3.634, 0.956, 20.758], [5.449, 7.634, 18.555], [10.632, 8.931, 20.561], [3.634, 2.43, 22.145], [5.134, 1.062, 17.419], [0.241, 8.468, 18.524], [9.524, -0.005, 12.944], [8.735, 6.31, 17.109], [8.884, 1.286, 22.572], [3.634, 6.207, 20.76], [7.135, 6.206, 20.759], [8.882, 8.975, 22.519], [8.884, 5.094, 21.046], [8.838, 10.154, 18.841], [10.635, 6.209, 20.756], [1.883, 1.284, 22.57], [1.902, 0.518, 16.963], [6.965, 5.262, 16.987], [5.38, 10.157, 18.938], [10.472, 3.674, 18.026], [3.634, 7.681, 22.146], [5.384, 1.284, 22.571], [2.024, 7.429, 18.824], [8.94, 6.815, 15.013], [10.633, 0.958, 20.759], [5.856, 2.948, 16.628], [7.544, 7.916, 16.645], [5.384, 6.534, 22.571], [5.487, 4.798, 15.802], [7.133, 8.93, 20.563], [10.633, 3.682, 20.565], [2.271, 0.665, 15.051], [7.039, 8.735, 18.462], [9.111, 0.675, 17.185], [7.135, 7.679, 22.146], [1.852, 4.575, 18.775], [10.717, 6.765, 17.206], [5.38, 3.725, 22.52], [8.88, 3.726, 22.521], [3.542, 8.539, 14.161], [7.134, 0.957, 20.759], [3.247, 1.98, 17.562], [8.886, 6.534, 22.572], [5.384, -0.156, 21.046], [8.837, 7.592, 18.732], [1.894, 10.005, 18.841], [3.634, 3.681, 20.561], [3.827, 3.634, 18.535], [7.003, 3.682, 18.421], [1.883, -0.155, 21.044], [5.379, 4.835, 19.004], [5.384, 5.095, 21.047], [5.383, 8.975, 22.52], [8.882, -0.154, 21.046], [7.134, 3.68, 20.563], [3.799, 10.071, 16.923], [3.748, 8.634, 18.434], [1.882, 8.975, 22.517], [0.367, 1.81, 17.465], [8.9, 4.848, 18.808], [3.634, 8.929, 20.562], [10.634, 2.43, 22.147], [2.124, 6.106, 17.219], [1.883, 5.095, 21.047], [1.883, 6.534, 22.571], [10.641, 9.772, 16.899], [6.866, -0.164, 16.907], [4.974, 6.594, 14.812], [5.459, 2.301, 18.954], [6.79, 4.718, 13.242], [2.173, 6.237, 15.014], [3.52, 7.295, 15.166], [3.768, -0.09, 14.449], [7.831, 7.831, 15.163], [2.543, 9.004, 13.015], [3.853, 4.873, 16.875], [5.506, 7.639, 13.369], [5.195, 8.535, 11.834], [9.736, 6.288, 13.834], [3.447, 5.841, 12.148], [9.773, 2.343, 14.531], [9.3, 0.975, 14.024], [1.359, 4.211, 16.295]]}, "run_times": ["melt and quench of 2 cells with the learned potential PET-MAD, 64 runs (161 atoms): 1,880 to 5,848 s each on 4 vCPUs (AMD EPYC, Intel Xeon).", "r²SCAN relaxation, 127 runs (161 atoms): 128 to 845 s each on 16 vCPUs (AMD EPYC, Intel Xeon).", "HSE06 single point, 4 runs (161 atoms): 317 to 617 s each on 16 vCPUs (AMD EPYC)."]}